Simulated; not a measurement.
{"formula": "Ag8Zn", "space_group": "I4/mmm", "property": "Bader charges", "method": {"name": "r²SCAN, with Bader's analysis of the density", "program": "our DFT code", "known_error": "In our tests on over 100 crystals, our DFT code's and VASP's mean charges of an element differed by 0.01 e in the median, and by about 0.3 e at most, in perchlorates, where our DFT code's match a calculation with all the electrons."}, "notes": ["Sites are numbered by element in the order of the structure's list, and are given only where an element's atoms differ by 0.05 e or more.", "A Bader charge is not an oxidation state: in a salt it's usually smaller, and in an alloy it also counts how the atoms share the space.", "Our own script averages the atoms' charges, and gives any maximum of the density on a bond between two like atoms of a non-metal or metalloid to those atoms.", "Electrons between the atoms, as in an electride, count as an atom's unless the density has a maximum there."], "caution": "The crystal's structure or ground state is in some doubt; see the notes after the results.", "structure": {"cell": {"a": 9.637, "c": 3.294}, "sites": [["Ag", "8h", 0.3386, 0.3386, 0], ["Ag", "8i", 0.3338, 0, 0], ["Zn", "2a", 0, 0, 0]], "relaxed_in": "r²SCAN", "starting_structure": "a calculated one from the Alexandria database"}, "values": {"mean_charges_e": {"Ag": -0.04, "Zn": 0.33}, "charges_of_unlike_sites_e": {"Ag1": -0.07, "Ag2": -0.01}, "mean_basin_volumes_Å3": {"Ag": 17.4, "Zn": 13.6}}, "ground_state": {"method": "r²SCAN", "program": "our DFT code", "energy_above_hull_meV_per_atom": 34, "magnetic_order": "none"}, "notes_on_the_results": {"notes": ["The remaining notes are on the crystal's structure and ground state.", "Another structure of this formula, one from Alexandria in space group I4/mmm too, with much the same sites, lies 25 meV per atom below the crystal."]}, "run_times": {"this_property": ["Our DFT code, r²SCAN single point with Bader charges (9 atoms, 648 k-points): 41 s on 4 vCPUs (Intel Xeon)."]}}